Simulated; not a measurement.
{"formula": "NaSn2IBr4", "space_group": "C2/m", "property": "spin–orbit splittings at the band edges", "method": {"name": "r²SCAN with spin–orbit coupling", "program": "dft", "known_error": "In our tests on 11 semiconductors with no atom heavier than tellurium, r²SCAN's split-off energies were typically 5% under the measured ones (in Carrier and Wei, arXiv:cond-mat/0403409), while its gaps are usually too narrow, and its spin splittings have had only one test against measurement (Sakano et al., arXiv:1205.3005)."}, "notes": ["The bands, and so the gap, were made self-consistent with spin–orbit coupling, with no atom moved.", "The crystal has an inversion, which with time reversal keeps every level twofold, so no band's spins are split.", "Coordinates of k are in the reciprocal axes of the conventional cell.", "The remaining notes are on the crystal's structure and ground state.", "The gap of a halide in r²SCAN+rVV10 is typically 25 to 35% too narrow, by our tests.", "With spin–orbit coupling a gap in r²SCAN+rVV10 is usually too narrow, so it needn't be nearer the real one than the gap without."], "structure": {"cell": {"a": 13.633, "b": 4.193, "c": 9.287, "beta": 114.07}, "sites": [["Na", "2a", 0, 0, 0], ["Sn", "4i", 0.1911, 0, 0.7293], ["I", "2d", 0, 0.5, 0.5], ["Br", "4i", 0.1753, 0, 0.3144], ["Br", "4i", 0.3701, 0, 0.0533]], "relaxed_in": "r²SCAN+rVV10", "starting_structure": "a calculated one from the Alexandria database"}, "values": {"r²SCAN_gap_without_the_coupling_eV": 2.53, "r²SCAN_gap_with_the_coupling_eV": 2.36, "valence_top_at": "zone-boundary point k = (0, 0, 0.5)", "conduction_bottom_at": "zone-boundary point k = (1, 0, 0)", "valence_spin_splitting_meV": 0, "valence_spin_splitting_coefficient_α_eV_Å": 0, "conduction_spin_splitting_meV": 0, "conduction_spin_splitting_coefficient_α_eV_Å": 0}, "ground_state": {"method": "r²SCAN+rVV10", "program": "dft", "energy_above_hull_meV_per_atom": 30, "magnetic_order": "none"}, "notes_on_the_results": {"notes": ["Without the coupling, neither edge is a threefold level that lies clear of the other bands, so no split-off energy is given."]}, "run_times": {"this_property": ["r²SCAN single point, 2 runs (8 atoms): 8 s (48 k-points) and 18 s (189 k-points) on 4 vCPUs (Intel Xeon).", "r²SCAN single point with band energies, 2 runs (8 atoms, 48 k-points): 11 s (bands at 22 k-points) and 19 s (bands at 90 k-points) on 4 vCPUs (Intel Xeon).", "r²SCAN+SOC single point with band energies (8 atoms, 48 k-points, with a search for the band edges over many further k-points): 5 s on 16 vCPUs (AMD EPYC).", "Together these used 5.1 vCPU-minutes."]}}